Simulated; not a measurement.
{"formula": "GaRhF6", "space_group": "R-3", "property": "large polarons", "method": {"name": "r²SCAN, by Fröhlich's model and Feynman's solution of it, from the band masses, the Born charges and the vibrations at Γ", "program": "dft", "known_error": "In our tests on six simple semiconductors and halides, the electrons' coupling lay within 20% of the value that follows from measurements in five (listed by Devreese, arXiv:cond-mat/0004497) and was half of it in CuCl (whose measured phonon we took from memory), and holes, edges of d or f bands and compounds of Pb, Bi or Po weren't tested."}, "notes": ["Masses are in electron masses, at the polar phonons' energy from each band edge, and α is the Fröhlich coupling. The model leaves out short-range forces, which can trap a carrier whatever its α.", "Here k is in the reciprocal vectors of the cell that is given.", "The remaining notes are on the crystal's structure and ground state.", "In our tests on compounds of Rh, Ir, Pd, Pt or Au with oxygen or a halogen, the gap in r²SCAN was typically 30 to 50% narrower than HSE06's, which may itself be too wide."], "caution": "Some of these results are doubtful; see the notes after them.", "structure": {"cell": {"a": 4.899, "c": 13.388}, "sites": [["Ga", "3a", 0, 0, 0], ["Rh", "3b", 0, 0, 0.5], ["F", "18f", 0.009, 0.3591, 0.7478]], "relaxed_in": "r²SCAN", "starting_structure": "a calculated one, made by putting other elements into a structure from the Materials Project or the Crystallography Open Database and relaxing it with the learned potential PET-OMat"}, "values": {"electron_frohlich_coupling": 4.07, "electron_polaron_binding_meV": 267, "electron_polaron_mass_m_e": 7.9, "hole_frohlich_coupling": 6.44, "hole_polaron_binding_meV": null, "hole_polaron_mass_m_e": null, "mean_longitudinal_polar_phonon_meV": 62}, "ground_state": {"method": "r²SCAN", "program": "dft", "energy_above_hull_meV_per_atom": 25, "magnetic_order": "none"}, "notes_on_the_results": {"notes": ["ε∞ is 2.93 and ε₀ is 5.53, and 1/ε∞ − 1/ε₀, as a mean over directions, is 0.160. The longitudinal polar modes that screen most lie between 32 and 80 meV.", "Electrons, at the zone-boundary point k = (0, 0.5, 1): the conductivity mass is 2.7, and α uses ⟨√m⟩² = 2.8. Summed over the polar modes, α is 4.07, and with a mean phonon of 62 meV the length √(ħ/2mω) is 4.7 Å. The polaron is bound by 267 meV, and its mass is 7.9. So heavy a carrier, with so short a length, may really be a small polaron, which this model doesn't describe.", "Holes, at the zone-boundary point k = (0, 0.5, 1): the conductivity mass is 6.5, and α uses ⟨√m⟩² = 7.1. Summed over the polar modes, α is 6.44, and with a mean phonon of 62 meV the length √(ħ/2mω) is 2.9 Å. The polaron is bound by 453 meV, and its mass is 110. With the band's anisotropy, the coupling is taken to add to the polaron's mass as α = 7.18 would in a round band. By direction and band, the masses run from about 4.0 to 14 or more, so one mass stands for them only roughly. The polaron's binding and mass count as no value, since so strongly coupled a carrier may well trap itself and hop, which a large polaron's model doesn't describe."]}, "run_times": {"this_property": ["r²SCAN DFPT Γ-point phonons, permittivity and Born charges with their ground state (8 atoms, 196 k-points, further k-points of its own for the field's response): 21 s on 16 vCPUs (Intel Xeon).", "r²SCAN single point with band energies (8 atoms, 100 k-points, bands at 189 k-points): 12 s on 4 vCPUs (Intel Xeon).", "Together these used 6.4 vCPU-minutes."]}}